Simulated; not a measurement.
{"series": "Exchange of hydroxide, oxide or water for C₂H₄O₃, to give M(IV) with 1 × glycolate, at a net charge of 0", "what_changes": "the element M", "about": "These values are gathered from the members' own records, and the series may have further members that aren't given here. A pair of members is compared in the methods that have both. The methods disagree on it if two put it in opposite orders, each by more than any stated margin, and it's otherwise too close to tell if one is within that margin. Signs are counted likewise. A percentage is null where the mean size is within the margin. Agreement between methods doesn't show that they're right.", "quantities": [{"quantity": "log₁₀ K of exchange, with 12 outer waters", "methods_and_checks": ["Single points in def2-TZVPD and SMD water, with any CCSD(T) in a local approximation (DLPNO) and near its basis limit, on B3LYP-D4's structures and vibrations of the lowest forms that a learned potential proposed, at 25 °C. Any CCSD(T) has ωB97M-V's outer waters. All methods share their arrangements, which scatter by about 6 kJ/mol a solute, so small differences between members may be chance. We found too few measured constants of this sort to check it. As a rough guide, this is the check of our binding constants. Against 553 binding constants that were measured, or follow from measured constants, ωB97M-V's values with 12 outer waters were 2.5 powers of ten off on average (50% of their mean size), with a mean error of +1.8.", {"for": ["Ti"], "about": "The local approximation can err more for a metal's oxo ions than for other species. On seven such reactions it was within 0.04 eV of canonical CCSD(T) for four, and off by 1.0, 2.2 and 2.3 powers of ten for the rest, the last being for HMnO₄'s pKa with no outer waters, which it puts at −2.0 against the canonical −4.3 (about 50% off)."}], "members": [{"member": "Si", "note": "[Si(OH)₄] + C₂H₄O₃ ⇌ [Si(C₂H₂O₃)(OH)₂(H₂O)] + H₂O.", "ωB97M-V": -0.1, "PBE0-D3(BJ)": -0.6, "r²SCAN-D4": -0.4, "CCSD(T)": -0.3}, {"member": "Ti", "note": "[Ti(OH)₄(H₂O)₂] + C₂H₄O₃ ⇌ [Ti(C₂H₃O₃)(OH)₃(H₂O)] + 2 H₂O.", "ωB97M-V": 11.8, "PBE0-D3(BJ)": 12.1, "r²SCAN-D4": 11.2, "CCSD(T)": 12.7}, {"member": "Ge", "note": "[Ge(OH)₄] + C₂H₄O₃ ⇌ [Ge(C₂H₂O₃)(OH)₂(H₂O)] + H₂O.", "ωB97M-V": 4.1, "PBE0-D3(BJ)": 3.4, "r²SCAN-D4": 4.1, "CCSD(T)": 3.2}, {"member": "Zr", "note": "[Zr(OH)₄(H₂O)₂] + C₂H₄O₃ ⇌ [Zr(C₂H₂O₃)(OH)₂(H₂O)₃] + H₂O.", "ωB97M-V": 10.3, "PBE0-D3(BJ)": 9.5, "r²SCAN-D4": 9.7, "CCSD(T)": 10.9}, {"member": "Hf", "note": "[Hf(OH)₄(H₂O)₂] + C₂H₄O₃ ⇌ [Hf(C₂H₂O₃)(OH)₂(H₂O)₃] + H₂O.", "ωB97M-V": 8.6, "PBE0-D3(BJ)": 6.9, "r²SCAN-D4": 7.4, "CCSD(T)": 8.4}], "agreement": {"margin": 0.5, "all methods": {"on_each_member's_sign": {"agree": 4, "disagree": 0, "too_close_to_tell": 1}, "on_each_pair's_order": {"agree": 10, "disagree": 0}}, "PBE0-D3(BJ) against ωB97M-V": {"on_each_member's_sign": {"agree": 4, "disagree": 0, "too_close_to_tell": 1}, "on_each_pair's_order": {"agree": 10, "disagree": 0}, "mean_difference": -0.68, "mean_absolute_difference_as_percent_of_the_mean_size": 11.5, "mean_absolute_difference_in_changes_between_members_as_percent_of_their_mean_size": 14.3}, "r²SCAN-D4 against ωB97M-V": {"on_each_member's_sign": {"agree": 4, "disagree": 0, "too_close_to_tell": 1}, "on_each_pair's_order": {"agree": 10, "disagree": 0}, "mean_difference": -0.54, "mean_absolute_difference_as_percent_of_the_mean_size": 7.7, "mean_absolute_difference_in_changes_between_members_as_percent_of_their_mean_size": 9.0}, "CCSD(T) against ωB97M-V": {"on_each_member's_sign": {"agree": 4, "disagree": 0, "too_close_to_tell": 1}, "on_each_pair's_order": {"agree": 10, "disagree": 0}, "mean_difference": 0.04, "mean_absolute_difference_as_percent_of_the_mean_size": 8.0, "mean_absolute_difference_in_changes_between_members_as_percent_of_their_mean_size": 14.7}}}, {"quantity": "log₁₀ K of exchange, with no outer waters", "methods_and_checks": ["Single points in def2-TZVPD and SMD water, with any CCSD(T) in a local approximation (DLPNO) and near its basis limit, on B3LYP-D4's structures and vibrations of the lowest forms that a learned potential proposed, at 25 °C. Each species' form was chosen by ωB97M-V, allowing for outer waters, and so needn't be its lowest without them, or in another method. We found too few measured constants of this sort to check it. As a rough guide, this is the check of our binding constants. Against 553 binding constants that were measured, or follow from measured constants, ωB97M-V's values with no outer waters were 9.3 powers of ten off on average (185% of their mean size), with a mean error of +9.3.", {"for": ["Ti"], "about": "The local approximation can err more for a metal's oxo ions than for other species. On seven such reactions it was within 0.04 eV of canonical CCSD(T) for four, and off by 1.0, 2.2 and 2.3 powers of ten for the rest, the last being for HMnO₄'s pKa with no outer waters, which it puts at −2.0 against the canonical −4.3 (about 50% off)."}], "members": [{"member": "Si", "note": "[Si(OH)₄] + C₂H₄O₃ ⇌ [Si(C₂H₂O₃)(OH)₂(H₂O)] + H₂O.", "ωB97M-V": -4.2, "PBE0-D3(BJ)": -4.7, "r²SCAN-D4": -4.7, "LC-ωPBE-D3(BJ)": -4.1, "CCSD(T)": -4.4}, {"member": "Ti", "note": "[Ti(OH)₄(H₂O)₂] + C₂H₄O₃ ⇌ [Ti(C₂H₃O₃)(OH)₃(H₂O)] + 2 H₂O.", "ωB97M-V": 7.9, "PBE0-D3(BJ)": 8.1, "r²SCAN-D4": 7.5, "LC-ωPBE-D3(BJ)": 8.8, "CCSD(T)": 8.8}, {"member": "Ge", "note": "[Ge(OH)₄] + C₂H₄O₃ ⇌ [Ge(C₂H₂O₃)(OH)₂(H₂O)] + H₂O.", "ωB97M-V": -0.7, "PBE0-D3(BJ)": -1.3, "r²SCAN-D4": -0.5, "LC-ωPBE-D3(BJ)": -1.1, "CCSD(T)": -1.7}, {"member": "Zr", "note": "[Zr(OH)₄(H₂O)₂] + C₂H₄O₃ ⇌ [Zr(C₂H₂O₃)(OH)₂(H₂O)₃] + H₂O.", "ωB97M-V": 5.8, "PBE0-D3(BJ)": 5.3, "r²SCAN-D4": 6.1, "LC-ωPBE-D3(BJ)": 5.5, "CCSD(T)": 6.4}, {"member": "Hf", "note": "[Hf(OH)₄(H₂O)₂] + C₂H₄O₃ ⇌ [Hf(C₂H₂O₃)(OH)₂(H₂O)₃] + H₂O.", "ωB97M-V": 5.7, "PBE0-D3(BJ)": 5.0, "r²SCAN-D4": 5.7, "LC-ωPBE-D3(BJ)": 5.3, "CCSD(T)": 5.5}], "agreement": {"margin": 0.5, "all methods": {"on_each_member's_sign": {"agree": 4, "disagree": 0, "too_close_to_tell": 1}, "on_each_pair's_order": {"agree": 9, "disagree": 0, "too_close_to_tell": 1}}, "PBE0-D3(BJ) against ωB97M-V": {"on_each_member's_sign": {"agree": 5, "disagree": 0}, "on_each_pair's_order": {"agree": 9, "disagree": 0, "too_close_to_tell": 1}, "mean_difference": -0.42, "mean_absolute_difference_as_percent_of_the_mean_size": 10.3, "mean_absolute_difference_in_changes_between_members_as_percent_of_their_mean_size": 6.2}, "r²SCAN-D4 against ωB97M-V": {"on_each_member's_sign": {"agree": 4, "disagree": 0, "too_close_to_tell": 1}, "on_each_pair's_order": {"agree": 9, "disagree": 0, "too_close_to_tell": 1}, "mean_difference": -0.08, "mean_absolute_difference_as_percent_of_the_mean_size": 5.8, "mean_absolute_difference_in_changes_between_members_as_percent_of_their_mean_size": 7.2}, "LC-ωPBE-D3(BJ) against ωB97M-V": {"on_each_member's_sign": {"agree": 5, "disagree": 0}, "on_each_pair's_order": {"agree": 9, "disagree": 0, "too_close_to_tell": 1}, "mean_difference": -0.02, "mean_absolute_difference_as_percent_of_the_mean_size": 8.6, "mean_absolute_difference_in_changes_between_members_as_percent_of_their_mean_size": 10.1}, "CCSD(T) against ωB97M-V": {"on_each_member's_sign": {"agree": 5, "disagree": 0}, "on_each_pair's_order": {"agree": 9, "disagree": 0, "too_close_to_tell": 1}, "mean_difference": 0.02, "mean_absolute_difference_as_percent_of_the_mean_size": 11.9, "mean_absolute_difference_in_changes_between_members_as_percent_of_their_mean_size": 15.0}}}, {"quantity": "the product's shortest bond from the centre to that ligand, in Å", "methods_and_checks": ["B3LYP-D4 in C-PCM water, with no outer waters. Each species' form was chosen by ωB97M-V, allowing for outer waters, and so needn't be its lowest without them, or in another method."], "members": [{"member": "Si", "note": "In [Si(C₂H₂O₃)(OH)₂(H₂O)].", "B3LYP-D4": 1.668}, {"member": "Ti", "note": "In [Ti(C₂H₃O₃)(OH)₃(H₂O)].", "B3LYP-D4": 2.016}, {"member": "Ge", "note": "In [Ge(C₂H₂O₃)(OH)₂(H₂O)].", "B3LYP-D4": 1.801}, {"member": "Zr", "note": "In [Zr(C₂H₂O₃)(OH)₂(H₂O)₃].", "B3LYP-D4": 2.047}, {"member": "Hf", "note": "In [Hf(C₂H₂O₃)(OH)₂(H₂O)₃].", "B3LYP-D4": 2.073}]}]}